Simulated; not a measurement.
{"formula": "ZrNi2P2", "space_group": "P-3m1", "property": "magnetic ordering temperature, exchange couplings and magnons", "method": {"name": "r²SCAN linear response, with a classical Monte Carlo", "program": "The DFT code and UppASD 6.0.2"}, "notes": ["The spins are turned slightly, with all the electrons free to relax, and the energy is mapped on E = −Σ J e·e over pairs of unit vectors, so a positive J favours parallel spins.", "The Curie–Weiss temperature is much rougher than an ordering temperature, and can have the wrong sign where couplings compete.", "A coupling's neighbours are the number of such pairs that an atom of its first site has, on average."], "caution": "Some of these results are doubtful; see the notes after them.", "values": {"neel_temperature_K": 86, "mean_field_temperature_K": 107, "curie_weiss_temperature_K": 75, "model_keeps_the_order": true, "magnon_bandwidth_meV": 283, "fastest_magnon_speed_km_per_s": 35, "mean_spins_with_what_they_induce_μB": {"Ni": 0.25}, "chief_couplings": [{"pair": "Ni–Ni", "distance_Å": 2.69, "neighbours": 3, "spins": "parallel", "J_meV": 4.45}, {"pair": "Ni–Ni", "distance_Å": 3.69, "neighbours": 6, "spins": "parallel", "J_meV": 1.44}, {"pair": "Ni–Ni", "distance_Å": 4.56, "neighbours": 3, "spins": "parallel", "J_meV": 0.48}, {"pair": "Ni–Ni", "distance_Å": 6.15, "neighbours": 3, "spins": "opposed", "J_meV": -0.14}, {"pair": "Ni–Ni", "distance_Å": 7.17, "neighbours": 6, "spins": "opposed", "J_meV": -0.28}, {"pair": "Ni–Ni", "distance_Å": 8.81, "neighbours": 6, "spins": "opposed", "J_meV": -0.18}, {"pair": "Ni–Ni", "distance_Å": 8.81, "neighbours": 3, "spins": "opposed", "J_meV": -0.09}, {"pair": "Ni–Ni", "distance_Å": 8.81, "neighbours": 6, "spins": "opposed", "J_meV": -0.01}]}, "structure": {"cell": {"a": 3.69, "c": 6.066}, "sites": [["Zr", "1a", 0, 0, 0], ["Ni", "2d", "1/3", "2/3", 0.3651], ["P", "2d", "1/3", "2/3", 0.7334]], "relaxed_in": "r²SCAN", "starting_structure": "a calculated one from the Alexandria database"}, "ground_state": {"method": "r²SCAN", "program": "dft", "energy_above_hull_meV_per_atom": 9, "magnetic_order": "antiferromagnetic"}, "notes_on_the_results": {"notes": ["No d or f shell in it has a moment of over 0.25 μB, so the model takes the atoms with the largest moments for its spins. Such moments needn't act as rigid spins, so its temperatures may be far off.", "In this calculation it is a metal.", "All of one atom's couplings add up to: Ni +27.7 meV. In such a sum each counts as positive where it favours this order. The model fades them out between 12 and 24 Å, and each sum is of the faded ones, though the chief couplings are given whole. In the model, parallel spins lie 4.1 meV per spin above this order, with the structure held.", "In the model this order is stable against every small turn, so no spiral, canting or other order lies lower.", "Moments this small change their size as they turn, which the model leaves out, so the temperatures may be wrong by a factor of two or more.", "The magnons are from linear spin-wave theory without anisotropy. The higher magnons would be broadened by the electrons' spin flips. The model holds these small moments at a fixed size, so its magnons may be far off.", "The response is on a k-mesh of 784 points, with a smearing of 0.1 eV.", "A metal's distant couplings converge slowly. In our test on 142 metals of up to 16 atoms, by the force theorem, a k-mesh 1.5 times as fine, with the couplings faded out by 36 Å, changed the mean-field temperature by a median 1%. It changed those stiffnesses and magnon speeds that we would give as values by a median 3%, and one in ten by over 14%, and it reversed the order's stability against small turns in 9 of the metals.", "The remaining notes are on the crystal's structure and ground state.", "Only some starts reach its moments, and DFT often gives such a metal moments that the real one lacks, so this one's may not be real."]}, "run_times": {"this_property": ["r²SCAN single point (10 atoms, 144 k-points, spin-polarised, light settings): 12 s on 4 vCPUs (AMD EPYC).", "r²SCAN single point with exchange couplings (10 atoms, 784 k-points, spin-polarised): 3.5 min on 8 vCPUs (Intel Xeon).", "UppASD, classical Heisenberg Monte Carlo temperature scan with the model's ground state and spin waves (4 spins and 3,240 couplings per cell, supercells of some thousands of spins): 5.2 min on 4 vCPUs (AMD EPYC).", "Together these used 50 vCPU-minutes."]}}